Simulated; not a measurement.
{"material": "amorphous SiO₂/largely crystalline HfO₂ with an oxide layer of 50% Mo and 50% Pr", "family": "dipole layers between amorphous silica and largely crystalline hafnia", "design": {"dopant": "Pr", "codopant": "Mo", "share": 50}, "added_cations_1e14_per_cm2": {"Mo": 3.63, "Pr": 3.63}, "method": "Learned potentials made this structure. NEP89 quenched the two films, and PET-MAD relaxed them, and then, with every mass set to 25 u, melted the middle of the stack at 5000 K, held it at 3200 K for 4.5 ps, cooled it to 1400 K in 9 ps and then to 100 K, and relaxed it. r²SCAN in our DFT code at 500 eV (PAW, Γ point, dipole correction) then relaxed it for up to 12 steps, towards 0.12 eV/Å. Atoms tagged 0 stayed where the potentials put them, and those tagged 2 moved as one body. The undoped stacks' and crystalline oxides' values were calculated beforehand in our DFT code, with the same PAW files. A threshold shift is the vacuum step of a blank, which is the same stack with a layer of HfO₂, less this stack's. The learned potential is poor for open 4f shells, so it melted La in place of Pr, and only the DFT relaxation tells the two apart. There Pr is trivalent, with its 4f electrons held in the core, so their levels are left out of the gap.", "check_against_measurements": "This method missed its check: for six elements, differences between mean shifts were 0.32 V off, where 0.25 was allowed and predicting no change gives 0.44. That supports a large change's direction, and not its size. The other quantities are unchecked. No measured shift was compared for Mo. No measured shift was compared for Pr.", "limits": "There is no silicon channel, gate metal or fixed charge, and the layer was put at the interface by hand. The potentials have no explicit long-range electrostatics. PET-MAD's energies favour large dipoles more than r²SCAN's do, so it probably exaggerates differences between layers. The slab's free faces can set its gap. The melt's height is fixed by an assumed volume for each oxide, which the added thickness mostly repeats.", "note": "This is one small glass. Its step scatters from glass to glass by 0.6 to 1.2 V, depending on the layer, so only the mean of many is a prediction. A state's shares are as our DFT code divides it among the atoms, and another division would give other shares.", "caution": "Some of these results are doubtful; see the notes after them.", "zero_of_the_shifts": "The blank only adds HfO₂ to HfO₂, which should shift nothing, yet its vacuum step lies 0.26 ± 0.05 V from that of the stack with no layer, for an unknown cause. So the zero of these shifts is unsure by about that much, and those from the blank were mostly more negative than the measured ones.", "threshold_shift_of_all_cells_V": {"mean": -0.447, "standard_error": 0.077, "cells": 127, "mean_from_the_stack_with_no_layer": -0.185}, "r2SCAN": {"vacuum_step_hafnia_less_silica_eV": -0.763, "slab_gap_eV": 1.952, "highest_filled_state_shares": {"O": 0.95, "Si": 0.0, "Hf": 0.05, "Mo": 0.0, "Pr": 0.0}, "lowest_empty_state_shares": {"O": 0.38, "Si": 0.0, "Hf": 0.05, "Mo": 0.55, "Pr": 0.01}, "threshold_shift_V": -0.533, "largest_force_left_eV_per_angstrom": 0.319, "dopants": {"Mo": {"effective_coordination_number": 4.23, "oxygen_bond_angstrom": 1.806, "share_of_its_oxygens_on_Si": 0.0, "share_of_its_oxygens_on_Hf": 0.5}, "Pr": {"effective_coordination_number": 6.36, "oxygen_bond_angstrom": 2.477, "share_of_its_oxygens_on_Si": 0.35, "share_of_its_oxygens_on_Hf": 0.52}}, "Si_O_Si_bridges": 44, "oxygens_on_one_Si": 8, "O_O_bonds": 0}, "structure_from_the_learned_potentials": {"cell_angstrom": [10.5, 10.5, 30.0], "elements": "O O Si O O O O Si O O O Si O O O Si O Si Si O O O O O O O Si O Si Si O O O Si O O Si O Si O Si O O O O Si O O Si O Si O O O O Si O O Si O O Si Si O O Si Si O Si Si O O O O Hf O O O O O O O O O Hf Hf O Hf Hf O O Hf O Hf O O O Hf O Hf Hf O O O O O O Hf Hf O O O Hf Hf O O Hf O Hf O O Hf O O O Hf O O O O Hf Hf O Hf O O O Hf O O O O Hf Hf O O O Mo O O O O O Mo Mo Pr O O Mo Pr O O O O Pr Pr O O O O", "tags": "10001001100001100100101100100110101011111001100111110011100001001111001122121112221222121112211211212121222122111212121122221221111222112111212111111111111111111111111111", "positions_angstrom": [[6.41, 9.169, 9.854], [10.329, 9.98, 5.434], [3.38, 1.358, 6.137], [6.757, 5.049, 8.331], [0.798, 9.297, 9.861], [6.169, 8.656, 5.634], [4.841, 9.188, 7.816], [3.66, 8.6, 11.819], [3.791, 4.543, 12.01], [3.032, 5.545, 5.209], [8.821, 7.913, 5.51], [7.364, 7.682, 6.177], [7.902, 3.769, 6.362], [8.23, 7.482, 10.356], [3.17, 2.345, 10.49], [0.332, 0.782, 6.252], [10.494, 8.426, 7.542], [4.112, 2.106, 9.174], [10.331, 9.633, 8.631], [9.469, 2.91, 8.358], [9.19, 4.3, 10.846], [4.723, 3.605, 8.958], [5.081, 5.887, 10.171], [5.072, 0.84, 9.551], [10.488, 4.592, 6.654], [1.016, 7.548, 5.243], [10.096, 3.547, 9.731], [3.54, 8.05, 5.871], [9.413, 3.357, 6.797], [4.869, 5.753, 11.774], [3.558, 5.336, 16.658], [0.295, 0.471, 7.856], [0.157, 2.211, 10.493], [10.304, 8.426, 5.912], [4.342, 7.195, 12.284], [1.853, 0.997, 5.817], [0.844, 9.233, 11.467], [6.769, 4.019, 10.748], [3.227, 3.011, 11.988], [9.921, 1.814, 13.145], [0.53, 1.747, 11.994], [9.912, 2.078, 5.93], [6.963, 6.157, 5.874], [8.733, 6.113, 12.424], [0.79, 4.554, 9.138], [3.625, 4.202, 5.975], [1.872, 6.428, 7.374], [2.073, 8.343, 11.992], [7.719, 8.513, 9.218], [3.878, 9.041, 10.276], [5.849, 4.598, 9.551], [1.117, 0.242, 11.993], [3.558, 1.579, 7.744], [3.666, 2.724, 5.285], [6.651, 1.628, 13.983], [5.003, 9.726, 9.336], [0.002, 8.971, 14.799], [4.324, 0.111, 5.67], [2.386, 6.914, 5.891], [5.187, 4.408, 6.342], [7.48, 7.823, 7.777], [8.617, 7.668, 11.936], [4.714, 9.126, 6.215], [2.556, 3.998, 7.198], [7.622, 8.485, 12.922], [7.828, 4.762, 11.842], [7.321, 3.035, 14.469], [1.636, 2.924, 12.492], [6.7, 4.818, 6.72], [1.29, 4.928, 7.61], [4.089, 2.892, 16.98], [8.794, 9.723, 9.092], [6.377, 5.67, 24.727], [1.127, 8.424, 22.966], [5.734, 10.45, 17.096], [1.118, 5.696, 22.775], [6.053, 9.792, 14.991], [1.962, 5.642, 14.211], [10.154, 4.333, 21.013], [4.63, 8.426, 22.954], [4.629, 0.451, 22.77], [6.377, 0.42, 24.722], [9.703, 3.257, 18.302], [2.874, 5.672, 24.721], [9.879, 9.544, 23.264], [8.125, 1.707, 24.359], [2.749, 4.237, 21.168], [8.126, 6.956, 24.356], [4.759, 0.595, 14.069], [7.716, 2.282, 20.471], [1.172, 9.731, 18.706], [4.627, 1.709, 24.353], [4.625, 3.175, 22.964], [4.559, 10.319, 20.312], [6.894, 3.448, 18.204], [9.876, 8.109, 24.791], [5.689, 7.059, 19.924], [7.953, 0.29, 20.469], [6.374, 8.111, 24.778], [4.527, 5.667, 20.633], [4.626, 6.961, 24.348], [1.558, 7.497, 16.367], [6.374, 2.861, 24.788], [4.122, 1.766, 20.375], [1.122, 3.172, 22.963], [9.874, 5.667, 24.727], [8.132, 8.421, 22.966], [2.235, 0.33, 17.275], [9.872, 4.291, 23.256], [9.873, 2.859, 24.784], [2.905, 6.8, 20.565], [6.411, 6.21, 16.927], [5.779, 2.783, 19.782], [2.873, 4.292, 23.256], [3.977, 7.577, 14.967], [2.88, 8.111, 24.778], [7.069, 7.293, 18.611], [9.88, 0.419, 24.736], [8.65, 4.05, 19.706], [8.277, 8.78, 19.462], [2.874, 2.86, 24.784], [2.88, 9.544, 23.253], [8.132, 0.445, 22.778], [4.628, 5.696, 22.771], [6.167, 4.293, 21.064], [1.125, 1.708, 24.356], [2.881, 0.42, 24.72], [8.195, 8.209, 15.665], [3.756, 0.403, 15.83], [6.335, 9.754, 21.147], [9.279, 1.637, 17.266], [6.376, 4.292, 23.258], [8.123, 3.168, 22.964], [1.123, 6.958, 24.355], [8.337, 5.845, 19.081], [9.908, 6.066, 15.354], [8.124, 5.695, 22.775], [1.337, 5.656, 20.646], [9.918, 8.09, 17.679], [2.796, 10.021, 21.117], [1.122, 0.449, 22.775], [6.1, 8.696, 17.528], [6.383, 9.544, 23.253], [5.615, 4.433, 17.059], [0.229, 7.456, 20.142], [8.025, 3.813, 13.193], [9.321, 0.501, 18.911], [9.911, 7.754, 15.902], [1.459, 3.635, 16.202], [8.672, 2.772, 15.398], [3.905, 10.236, 18.353], [6.222, 0.747, 19.063], [6.237, 3.959, 15.212], [10.184, 8.973, 19.452], [2.719, 6.504, 15.516], [1.799, 1.674, 20.846], [6.304, 5.62, 12.545], [7.633, 0.637, 16.614], [2.529, 3.676, 17.571], [6.302, 7.345, 14.594], [9.986, 8.56, 12.018], [0.426, 0.841, 16.479], [2.051, 2.027, 18.381], [1.721, 4.793, 18.734], [8.382, 10.412, 14.369], [10.416, 3.977, 14.177], [9.905, 9.889, 21.066], [4.531, 4.372, 18.988], [4.244, 9.733, 12.79], [4.036, 2.14, 13.047]]}, "structure_after_r2SCAN": {"cell_angstrom": [10.5, 10.5, 30.0], "elements": "O O Si O O O O Si O O O Si O O O Si O Si Si O O O O O O O Si O Si Si O O O Si O O Si O Si O Si O O O O Si O O Si O Si O O O O Si O O Si O O Si Si O O Si Si O Si Si O O O O Hf O O O O O O O O O Hf Hf O Hf Hf O O Hf O Hf O O O Hf O Hf Hf O O O O O O Hf Hf O O O Hf Hf O O Hf O Hf O O Hf O O O Hf O O O O Hf Hf O Hf O O O Hf O O O O Hf Hf O O O Mo O O O O O Mo Mo Pr O O Mo Pr O O O O Pr Pr O O O O", "tags": "10001001100001100100101100100110101011111001100111110011100001001111001122121112221222121112211211212121222122111212121122221221111222112111212111111111111111111111111111", "positions_angstrom": [[6.42, 9.17, 9.85], [10.329, 9.98, 5.434], [3.38, 1.358, 6.137], [6.757, 5.049, 8.331], [0.701, 9.198, 9.891], [6.169, 8.656, 5.634], [4.841, 9.188, 7.816], [3.622, 8.51, 11.758], [3.747, 4.541, 11.957], [3.032, 5.545, 5.209], [8.821, 7.913, 5.51], [7.364, 7.682, 6.177], [7.902, 3.769, 6.362], [8.379, 7.563, 10.26], [3.135, 2.349, 10.458], [0.332, 0.782, 6.252], [10.494, 8.426, 7.542], [4.104, 2.1, 9.172], [10.331, 9.633, 8.631], [9.469, 2.91, 8.358], [9.239, 4.295, 10.804], [4.723, 3.605, 8.958], [5.132, 5.882, 10.218], [5.018, 0.804, 9.583], [10.488, 4.592, 6.654], [1.016, 7.548, 5.243], [10.137, 3.531, 9.71], [3.54, 8.05, 5.871], [9.413, 3.357, 6.797], [4.875, 5.716, 11.818], [3.891, 4.758, 16.454], [0.295, 0.471, 7.856], [0.193, 2.174, 10.441], [10.304, 8.426, 5.912], [4.34, 7.167, 12.321], [1.853, 0.997, 5.817], [0.829, 9.167, 11.488], [6.809, 4.023, 10.749], [3.234, 3.004, 11.955], [9.961, 1.63, 13.054], [0.579, 1.665, 11.913], [9.912, 2.078, 5.93], [6.963, 6.157, 5.874], [8.648, 6.144, 12.331], [0.819, 4.543, 9.133], [3.625, 4.202, 5.975], [1.872, 6.428, 7.374], [2.039, 8.226, 11.944], [7.738, 8.57, 9.178], [3.866, 8.908, 10.207], [5.863, 4.593, 9.564], [1.219, 0.182, 11.909], [3.558, 1.579, 7.744], [3.666, 2.724, 5.285], [6.827, 1.428, 13.62], [4.99, 9.688, 9.343], [0.863, 8.508, 15.152], [4.324, 0.111, 5.67], [2.386, 6.914, 5.891], [5.187, 4.408, 6.342], [7.48, 7.823, 7.777], [8.583, 7.691, 11.866], [4.714, 9.126, 6.215], [2.556, 3.998, 7.198], [7.483, 8.503, 12.706], [7.918, 4.707, 11.821], [7.459, 2.796, 14.257], [1.651, 2.835, 12.482], [6.7, 4.818, 6.72], [1.29, 4.928, 7.61], [4.581, 2.258, 17.08], [8.771, 9.809, 9.007], [6.576, 5.215, 24.431], [1.326, 7.969, 22.67], [5.837, 10.083, 16.82], [1.318, 5.241, 22.479], [6.065, 9.657, 14.755], [2.113, 5.297, 14.231], [10.347, 3.88, 20.774], [4.83, 7.971, 22.659], [4.828, -0.004, 22.474], [6.576, -0.035, 24.426], [9.832, 2.841, 18.22], [3.074, 5.216, 24.425], [10.079, 9.089, 22.968], [8.324, 1.252, 24.063], [2.95, 3.751, 20.893], [8.325, 6.501, 24.061], [4.814, 0.538, 13.864], [7.819, 1.779, 20.202], [1.212, 9.12, 18.265], [4.826, 1.254, 24.057], [4.825, 2.719, 22.668], [4.682, 9.823, 19.95], [7.151, 3.03, 17.968], [10.076, 7.654, 24.495], [5.824, 6.676, 19.482], [8.092, -0.194, 20.23], [6.574, 7.656, 24.482], [4.77, 5.279, 20.34], [4.826, 6.506, 24.052], [1.614, 6.566, 16.664], [6.574, 2.406, 24.492], [4.275, 1.282, 20.052], [1.322, 2.716, 22.668], [10.073, 5.212, 24.431], [8.332, 7.966, 22.67], [2.24, -0.192, 16.864], [10.071, 3.836, 22.961], [10.072, 2.404, 24.488], [3.091, 6.315, 20.255], [6.804, 5.832, 16.576], [5.92, 2.298, 19.426], [3.072, 3.837, 22.961], [4.009, 7.312, 15.163], [3.079, 7.655, 24.482], [7.348, 6.919, 18.303], [10.079, -0.037, 24.44], [8.718, 3.633, 19.609], [8.403, 8.332, 19.372], [3.073, 2.405, 24.488], [3.079, 9.088, 22.957], [8.331, -0.01, 22.483], [4.827, 5.241, 22.475], [6.404, 3.843, 20.727], [1.324, 1.252, 24.06], [3.08, -0.036, 24.424], [8.643, 8.077, 15.078], [3.68, 0.205, 15.486], [6.454, 9.305, 20.857], [9.317, 1.285, 17.131], [6.576, 3.837, 22.962], [8.322, 2.712, 22.668], [1.323, 6.503, 24.059], [8.421, 5.402, 18.928], [10.053, 5.744, 15.098], [8.323, 5.24, 22.479], [1.539, 5.158, 20.341], [9.69, 7.556, 17.483], [2.96, 9.549, 20.802], [1.321, -0.006, 22.479], [6.433, 8.307, 17.062], [6.582, 9.088, 22.957], [5.921, 4.108, 16.85], [0.39, 6.957, 19.848], [8.178, 3.756, 13.141], [9.436, -0.009, 18.633], [10.161, 7.386, 15.739], [1.977, 3.034, 15.967], [8.741, 2.504, 15.269], [4.012, 9.721, 17.968], [6.361, 0.268, 18.767], [6.242, 3.503, 15.02], [10.319, 8.485, 19.214], [2.882, 6.039, 15.599], [2.015, 1.277, 20.587], [6.247, 5.524, 12.662], [7.717, 0.323, 16.341], [2.935, 3.063, 17.43], [6.374, 7.296, 14.55], [9.949, 8.618, 12.167], [0.45, 0.605, 16.213], [2.253, 1.442, 18.111], [1.994, 4.159, 18.504], [8.471, 10.287, 14.074], [10.67, 3.586, 14.368], [10.148, 9.451, 20.782], [4.72, 3.979, 18.74], [4.154, 9.738, 12.628], [4.111, 2.151, 12.964]]}, "notes_on_the_results": {"known_limit": "Where our DFT code holds a lanthanide's 4f shell in the core, it uses pslibrary's PAW files with an added f projector. That projector was set by agreement with VASP, so a repeat in VASP isn't wholly independent. "}, "run_times": ["melt and quench of 2 cells with the learned potential PET-MAD, 64 runs (170 atoms): 4,188 to 8,327 s each on 4 vCPUs (AMD EPYC).", "r²SCAN relaxation in our DFT code, 128 runs (170 atoms): 178 to 1,289 s each on 16 vCPUs (AMD EPYC, Intel Xeon).", "HSE06 single point in our DFT code, 4 runs (170 atoms): 519 to 1,327 s each on 16 vCPUs (AMD EPYC, Intel Xeon)."]}